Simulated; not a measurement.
{"material": "amorphous Ge₃₄Si₂₃Se₄₃", "family": "selector and phase-change alloys", "design": {"base": "Se", "second": "Ge", "second_percent": 34, "third": "Si", "third_percent": 23, "fourth": null, "fourth_percent": 0}, "nominal_atomic_percent": {"Ge": 34.0, "Se": 43.0, "Si": 23.0}, "method": "One cell of this glass, which learned potentials quenched from the melt and DFT then relaxed. One cell's values scatter about the glass's. The melts were cooled under a load, which was chosen to bring six trial glasses near their measured densities. So fast a quench leaves more disorder than a real glass has, and the composition may really crystallise or unmix. The cells were relaxed in r²SCAN+rVV10 at one k-point, without spin, first by VASP and then more tightly by our DFT code, which moved this cell's atoms by up to 0.02 Å. The density, the neighbours, the spectrum and HSE06's levels are our DFT code's, of the cells as it left them. The moduli, the formation energy and any dielectric constant are VASP's, of the cells as VASP had left them. A cell counts as relaxed if no force is over 0.15 eV/Å. A learned potential proposes how the ions follow a strain or a field, and directions in which it slides are pinned. That can leave one cell's modulus a fifth too high. The moduli are Voigt's averages, an upper bound. Neighbours are counted within 0.4 Å of the sum of their covalent radii but not across four-membered rings, and their means are over the atoms. The mean bond length averages each kind of bond's median. The formation energy is from the elements' crystals and molecules, whose runs had their own cutoff and k-meshes, with no correction. The electrons' responses are plain r²SCAN's. The spectrum is our DFT code's, of independent electrons on a 2×2×2 mesh, with the empty bands raised by HSE06's shift. Tauc's line is fitted where α is 100,000 to 400,000 per cm. The index is at 1550 nm, from that spectrum alone. The index leaves out the defects' absorption, below the Tauc gap or under 0.25 eV in r²SCAN. From that cut up to the foot of the range of Tauc's fit, or to 0.2 eV above the cut if that is higher, ε₂ is capped by a curve of Tauc's form, (1 − cut/E)², which is scaled to meet the spectrum there, so that ε₂ falls to zero with no step. That shape is a choice. The cut, and the share of ε₂ that the cap keeps, are the whole glass's. A nearly gapless cell's index can be a fifth from the others'. In plain r²SCAN this cell's gap is 0.35 eV at Γ, but 0.04 eV on the spectrum's mesh, so a gap at Γ overstates its band gap.", "check_against_measurements": {"summary": "Against measurements on chalcogenide films and glasses, this method's mean error, and its root-mean-square error in a change, were: density 3% low and 4% (32 cases, and 1 with no value); Young's modulus 14% low and 20% (32 cases); index 7% high and 11% (18 cases); dielectric constant κ 4% high and 24% (8 cases, and 2 with no value); Tauc gap 22% low and 29% (27 cases). Over amorphous materials of all sorts, they were 1% high and 2% for 50 bond lengths, and 1% high and 13% for 53 coordination numbers. Between like materials the Tauc gap did no better than predicting no change. There were too few cases to judge dielectric constant κ. No formation energy or thermal conductivity was compared. The check didn't have the cap on the spectrum, or our DFT code's relaxation, spectra and levels, so the errors with those are untested.", "properties": {"density": {"bar": "met", "least_change_taken_as_resolved": "10%"}, "Young's modulus": {"bar": "missed, with an error in a change of 20%, against a bar of 13% and 44% for predicting no change", "least_change_taken_as_resolved": "22%"}, "refractive index": {"bar": "missed, with an error in a change of 11%, against a bar of 3.5% and 22% for predicting no change", "least_change_taken_as_resolved": "13%"}, "mean bond length": {"bar": "missed, with an error in a change of 2.7% among films, against a bar of 2% and 22% for predicting no change", "least_change_taken_as_resolved": "4%"}, "mean coordination number": {"bar": "missed, with an error in a change of 13% (15% among films), against a bar of 10% and 69% for predicting no change", "least_change_taken_as_resolved": "17%"}}, "failed": {"Tauc gap, between like materials": "an error in a change of 29%, against a bar of 9% and 24% for predicting no change"}}, "atoms_in_the_cell": {"Ge": 34, "Se": 43, "Si": 23}, "density_g_per_cm3": 4.09, "youngs_modulus_gpa": null, "mean_coordination": 3.14, "mean_bond_length_angstrom": 2.388, "formation_energy_ev_per_atom": -0.123, "refractive_index": 3.084, "tauc_gap_ev": null, "bulk_modulus_gpa": null, "shear_modulus_gpa": null, "hse06_gap_between_levels_at_gamma_ev": 0.479, "failures": ["It gave no response to a field. As VASP had left it, its gap in r²SCAN is under 0.25 eV, which is too narrow for a finite field."], "structure_from_the_learned_potential": {"cubic_cell_side_angstrom": 13.908, "positions_angstrom": {"Ge": [[13.599, 10.061, 8.436], [12.769, 10.704, 12.499], [13.639, 6.503, 9.648], [1.249, 8.307, 8.985], [7.187, 4.144, 7.65], [2.546, 13.04, 11.116], [1.611, 11.428, 7.844], [0.183, 7.261, 12.074], [8.884, 4.203, 5.516], [12.777, 1.278, 7.074], [11.273, 5.113, 5.72], [0.963, 6.397, 0.466], [13.61, 5.224, 2.354], [13.194, 3.706, 6.305], [3.074, 10.992, 9.903], [1.182, 3.31, 9.917], [0.63, 4.783, 8.046], [0.693, 3.779, 4.245], [1.252, 8.805, 1.236], [11.771, 6.365, 3.639], [13.199, 8.204, 4.513], [3.175, 2.128, 9.127], [11.036, 7.182, 7.133], [12.609, 11.523, 10.157], [2.409, 0.874, 0.7], [1.138, 10.527, 13.341], [5.544, 10.755, 9.791], [2.085, 9.15, 11.44], [13.878, 1.843, 11.488], [2.61, 12.543, 13.462], [0.924, 13.847, 7.931], [0.285, 13.581, 10.339], [8.302, 12.639, 12.184], [9.51, 7.305, 2.953]], "Se": [[12.077, 8.438, 12.731], [1.688, 0.034, 2.779], [6.339, 13.603, 5.903], [9.183, 9.695, 10.359], [9.956, 0.177, 6.93], [7.522, 10.466, 4.299], [13.421, 0.06, 5.096], [7.474, 2.039, 8.824], [3.264, 9.348, 2.349], [10.893, 3.119, 9.739], [10.451, 1.369, 13.106], [6.405, 8.906, 1.318], [1.33, 7.106, 5.049], [2.62, 10.421, 5.927], [2.397, 5.035, 11.115], [3.955, 1.072, 11.107], [3.992, 8.121, 12.555], [8.6, 2.164, 4.097], [9.644, 9.721, 0.524], [8.02, 5.406, 9.581], [12.081, 1.774, 2.248], [8.715, 7.843, 6.918], [6.217, 12.98, 9.303], [6.115, 9.938, 7.596], [8.012, 5.542, 3.757], [4.485, 1.974, 1.246], [11.13, 11.752, 3.849], [11.977, 4.577, 13.127], [8.293, 6.904, 12.748], [3.106, 0.7, 7.309], [4.507, 4.02, 8.422], [8.411, 3.736, 0.513], [6.967, 0.639, 12.74], [2.975, 3.828, 5.018], [9.645, 13.523, 10.471], [11.305, 6.948, 9.473], [4.171, 6.977, 6.874], [11.899, 12.347, 0.131], [13.442, 9.662, 2.629], [5.682, 4.173, 12.082], [4.847, 11.711, 13.734], [5.325, 5.633, 1.325], [8.439, 13.181, 1.727]], "Si": [[6.928, 5.278, 13.657], [11.71, 2.72, 11.799], [7.708, 9.031, 13.396], [0.948, 2.53, 13.599], [9.497, 11.858, 7.326], [4.44, 9.533, 0.422], [9.154, 8.891, 4.884], [7.075, 12.006, 7.419], [4.384, 3.939, 0.085], [8.461, 0.184, 5.192], [8.461, 2.401, 12.556], [13.039, 3.393, 0.934], [12.328, 9.193, 6.541], [8.925, 12.254, 3.751], [2.211, 4.511, 13.337], [2.307, 8.308, 6.74], [10.248, 11.574, 9.542], [10.612, 10.502, 5.712], [8.64, 3.315, 10.281], [0.121, 1.521, 3.488], [2.927, 5.003, 7.011], [9.636, 11.97, 0.189], [7.334, 10.502, 11.511]]}}, "structure_relaxed_by_dft": {"cubic_cell_side_angstrom": 13.827, "positions_angstrom": {"Ge": [[13.571, 9.895, 8.381], [12.736, 10.62, 12.448], [13.563, 6.51, 9.559], [1.385, 8.16, 8.866], [7.178, 4.015, 7.631], [2.528, 12.973, 11.077], [1.595, 11.326, 7.761], [0.232, 7.247, 11.989], [8.743, 4.278, 5.414], [12.742, 1.281, 7.089], [11.165, 5.119, 5.764], [0.964, 6.341, 0.463], [13.505, 5.196, 2.354], [13.069, 3.661, 6.246], [3.008, 10.912, 9.844], [1.194, 3.299, 9.791], [0.596, 4.81, 7.94], [0.651, 3.722, 4.206], [1.245, 8.741, 1.247], [11.603, 6.283, 3.633], [13.073, 8.101, 4.467], [3.23, 2.111, 9.068], [10.928, 7.184, 7.137], [12.555, 11.361, 10.091], [2.379, 0.878, 0.716], [1.19, 10.453, 13.273], [5.479, 10.666, 9.784], [2.069, 9.072, 11.366], [13.795, 1.849, 11.384], [2.606, 12.459, 13.424], [0.97, 13.736, 7.968], [0.262, 13.458, 10.344], [8.288, 12.595, 12.095], [9.392, 7.271, 2.85]], "Se": [[12.037, 8.362, 12.723], [1.677, 13.822, 2.786], [6.287, 13.546, 5.893], [9.147, 9.63, 10.351], [9.926, 0.172, 6.832], [7.469, 10.455, 4.32], [13.405, 0.005, 5.175], [7.43, 1.967, 8.83], [3.263, 9.306, 2.346], [10.801, 3.129, 9.679], [10.407, 1.352, 13.04], [6.406, 8.846, 1.333], [1.333, 7.025, 4.857], [2.586, 10.394, 5.797], [2.424, 4.982, 11.047], [3.898, 1.118, 11.116], [4.034, 8.093, 12.453], [8.416, 2.234, 4.096], [9.635, 9.701, 0.574], [7.943, 5.38, 9.454], [11.976, 1.714, 2.268], [8.632, 7.842, 6.861], [6.159, 12.893, 9.286], [6.026, 9.881, 7.568], [7.801, 5.623, 3.749], [4.456, 1.958, 1.265], [11.078, 11.71, 3.823], [11.853, 4.569, 13.087], [8.26, 6.881, 12.615], [3.173, 0.572, 7.334], [4.518, 4.071, 8.336], [8.352, 3.733, 0.587], [6.913, 0.671, 12.598], [2.921, 3.696, 5.009], [9.629, 13.463, 10.365], [11.237, 6.943, 9.475], [4.166, 6.937, 6.742], [11.917, 12.276, 0.152], [13.295, 9.569, 2.593], [5.679, 4.17, 11.999], [4.863, 11.678, 13.718], [5.266, 5.654, 1.303], [8.449, 13.185, 1.677]], "Si": [[6.905, 5.282, 13.584], [11.636, 2.736, 11.729], [7.715, 9.004, 13.337], [0.903, 2.492, 13.51], [9.435, 11.768, 7.262], [4.45, 9.484, 0.414], [9.108, 8.835, 4.795], [7.027, 11.931, 7.39], [4.369, 3.917, 0.083], [8.386, 0.215, 5.144], [8.424, 2.406, 12.546], [12.93, 3.357, 0.948], [12.268, 9.122, 6.497], [8.873, 12.23, 3.692], [2.187, 4.45, 13.261], [2.288, 8.254, 6.551], [10.2, 11.491, 9.46], [10.55, 10.43, 5.659], [8.57, 3.305, 10.281], [0.1, 1.468, 3.504], [2.893, 4.994, 6.902], [9.637, 11.938, 0.159], [7.29, 10.469, 11.471]]}}, "structure_as_vasp_had_left_it": {"cubic_cell_side_angstrom": 13.831, "positions_angstrom": {"Ge": [[13.579, 9.894, 8.382], [12.741, 10.624, 12.454], [13.569, 6.514, 9.56], [1.4, 8.156, 8.864], [7.17, 4.02, 7.634], [2.536, 12.977, 11.081], [1.6, 11.329, 7.758], [0.234, 7.25, 11.993], [8.739, 4.283, 5.406], [12.736, 1.265, 7.086], [11.166, 5.119, 5.768], [0.967, 6.344, 0.463], [13.511, 5.195, 2.353], [13.069, 3.651, 6.245], [3.011, 10.91, 9.846], [1.194, 3.303, 9.79], [0.593, 4.814, 7.933], [0.653, 3.719, 4.205], [1.249, 8.745, 1.254], [11.607, 6.28, 3.635], [13.072, 8.105, 4.468], [3.234, 2.115, 9.066], [10.926, 7.187, 7.142], [12.559, 11.362, 10.093], [2.387, 0.883, 0.718], [1.194, 10.46, 13.285], [5.483, 10.661, 9.789], [2.073, 9.075, 11.378], [13.799, 1.85, 11.388], [2.615, 12.466, 13.432], [0.972, 13.74, 7.967], [0.266, 13.462, 10.347], [8.29, 12.597, 12.098], [9.397, 7.278, 2.855]], "Se": [[12.039, 8.365, 12.73], [1.687, 13.823, 2.79], [6.282, 13.546, 5.895], [9.153, 9.632, 10.352], [9.922, 0.175, 6.829], [7.462, 10.458, 4.325], [13.411, 13.822, 5.168], [7.428, 1.968, 8.831], [3.272, 9.305, 2.356], [10.799, 3.129, 9.686], [10.405, 1.351, 13.046], [6.415, 8.849, 1.336], [1.332, 7.026, 4.852], [2.592, 10.399, 5.789], [2.428, 4.985, 11.052], [3.906, 1.122, 11.116], [4.043, 8.099, 12.463], [8.399, 2.233, 4.094], [9.642, 9.702, 0.576], [7.944, 5.381, 9.462], [11.983, 1.708, 2.266], [8.625, 7.842, 6.866], [6.163, 12.893, 9.29], [6.026, 9.882, 7.566], [7.793, 5.635, 3.746], [4.463, 1.969, 1.271], [11.072, 11.711, 3.822], [11.85, 4.568, 13.096], [8.273, 6.878, 12.628], [3.176, 0.576, 7.326], [4.516, 4.084, 8.336], [8.348, 3.73, 0.589], [6.911, 0.67, 12.603], [2.928, 3.698, 5.003], [9.633, 13.468, 10.367], [11.239, 6.942, 9.482], [4.172, 6.939, 6.727], [11.919, 12.284, 0.155], [13.299, 9.578, 2.597], [5.679, 4.178, 12.002], [4.873, 11.685, 13.74], [5.267, 5.662, 1.303], [8.445, 13.184, 1.676]], "Si": [[6.907, 5.285, 13.589], [11.635, 2.736, 11.736], [7.722, 9.004, 13.34], [0.905, 2.494, 13.516], [9.435, 11.774, 7.264], [4.457, 9.489, 0.422], [9.103, 8.841, 4.803], [7.029, 11.932, 7.393], [4.371, 3.924, 0.084], [8.378, 0.215, 5.141], [8.422, 2.405, 12.551], [12.934, 3.354, 0.947], [12.266, 9.127, 6.499], [8.867, 12.233, 3.692], [2.189, 4.451, 13.266], [2.294, 8.259, 6.541], [10.201, 11.496, 9.46], [10.548, 10.435, 5.662], [8.567, 3.303, 10.286], [0.103, 1.461, 3.503], [2.894, 4.999, 6.893], [9.64, 11.94, 0.161], [7.296, 10.465, 11.475]]}}, "notes_on_the_results": {"why_null": "Values of tauc_gap_ev that aren't known to be sound are left out. Values of youngs_modulus_gpa, bulk_modulus_gpa and shear_modulus_gpa that aren't known to be sound are left out."}, "run_times": ["melt and quench on a learned NEP in LAMMPS, and an anneal on PET-MAD-S 1.6, 6 runs (100 atoms): 1,174 to 1,464 s each on 4 vCPUs (AMD EPYC).", "r²SCAN+rVV10 relaxation in our DFT code, 6 runs (100 atoms): 39 to 84 s each on 8 vCPUs (AMD EPYC).", "r²SCAN optical spectrum and HSE06 levels in our DFT code, 6 runs (100 atoms): 83 to 137 s each on 16 vCPUs (AMD EPYC)."]}